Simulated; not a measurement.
{"formula": "Tl3NpSb3Se8", "space_group": "R-3m", "property": "relaxed structure and formation energy", "method": {"name": "r²SCAN+rVV10", "program": "dft", "known_error": "On compounds of Pa to Cm in our tests, with or without rVV10, it missed over 50 measured formation enthalpies by 0.07 to 0.08 eV per atom and 147 volumes by 2.2% on average."}, "notes": ["A learned potential took the relaxation's first steps, and DFT finished it. No distortion of lower symmetry was looked for, except any that an order of spins or orbitals brings, so the crystal may be unstable against one.", "The values with spin–orbit coupling rest on a further run, with no atom moved and the spins started along c. All the others leave it out. With Pa to Cm we haven't tested the coupling's effect on the formation energy against measurement, and it can differ much between functionals and between programs.", "The hull is built from a list of measured and predicted phases of these elements, in the same method. Most of those were relaxed by a learned potential and then loosely by DFT, which in a few left the potential's cell as it was.", "In our tests the cohesive energies of Th to Cm missed by up to 1 eV per atom.", "Without spin–orbit coupling, which lowers free atoms of Tl, Pb, Bi and Po, the cohesive energy is too high.", "A label such as Se1 counts that element's sites, in the structure's order.", "Our list of phases has no other structure of this formula, so none was compared.", "A partly filled 5f shell has several states in r²SCAN, and a calculation can end in one that is up to 0.1 eV per atom above the lowest, with another gap and another ranking of the magnetic orders.", "The moments on neptunium are the spins alone, without the orbital moment, which opposes the spin and is usually as large or larger. The real moments on neptunium, and their order, may be quite different, or they may vanish.", "Neptunium has no stable isotope, so this crystal is radioactive.", "Its band edges weren't searched for again with spin–orbit coupling, so its gap with that may be too wide. Its two gaps alone don't show whether spin–orbit coupling has inverted the bands.", "With spin–orbit coupling a gap in r²SCAN+rVV10 is usually too narrow, unless the bands are inverted, so it needn't be nearer the real one than the gap without.", "r²SCAN+rVV10 can choose the wrong magnetic order, or give one to a crystal that really has none."], "values": {"formation_energy_eV_per_atom": -0.608, "energy_above_hull_meV_per_atom": 32, "cohesive_energy_eV_per_atom": 3.41, "band_gap_eV": 0.3, "gap_is_direct": true, "least_direct_gap_eV": 0.3, "density_g_per_cm3": 6.84, "volume_Å3_per_atom": 29.89, "magnetic_order": "antiferromagnetic", "kind_of_order_is_decided_in_this_method": true, "net_moment_μB_per_formula_unit": 0.0, "formation_energy_with_spin_orbit_eV_per_atom": -0.587, "band_gap_with_spin_orbit_eV": 0.15, "dimensions_of_bonding": 3, "is_polar": false, "nearest_neighbours_Å": {"Np–Se": 2.84, "Sb–Se": 2.88, "Tl–Se": 3.23}, "neighbours": {"Tl": "6 Se (2 at 3.23 and 4 at 3.24 Å) [TlSe₆ octahedron, angles 78 to 102°]", "Np": "6 Se at 2.84 Å [NpSe₆ octahedron]", "Sb": "6 Se at 2.88 Å [SbSe₆ octahedron, angles 87 to 93°]", "Se1": "3 Sb at 2.88 Å and 3 Tl at 3.23 Å", "Se2": "1 Np at 2.84 Å, 2 Sb at 2.88 Å and 2 Tl at 3.24 Å"}, "lowest_mixture_of_other_formulas": [{"formula": "TlSbSe2", "space_group": "P2_1/m", "share_of_atoms": 0.8, "formation_energy_eV_per_atom": -0.389, "structure_is_from": "the Materials Project"}, {"formula": "NpSe2", "space_group": "Pbcm", "share_of_atoms": 0.2, "formation_energy_eV_per_atom": -1.643, "structure_is_by_analogy": true}], "energy_above_that_mixture_meV_per_atom": 32}, "structure": {"cell": {"a": 8.263, "c": 22.747}, "sites": [["Tl", "9d", 0.5, 0, 0.5], ["Np", "3a", 0, 0, 0], ["Sb", "9e", 0.5, 0, 0], ["Se", "6c", 0, 0, 0.2623], ["Se", "18h", 0.1648, 0.8352, 0.0699]], "relaxed_in": "r²SCAN+rVV10", "before_relaxation": {"source": "a calculated one from the Alexandria database", "space_group": "R-3m", "cell": {"a": 8.383, "c": 23.06}, "sites": [["Tl", "9d", 0.5, 0, 0.5], ["Np", "3a", 0, 0, 0], ["Sb", "9e", 0.5, 0, 0], ["Se", "6c", 0, 0, 0.263], ["Se", "18h", 0.1635, 0.8365, 0.0681]]}}, "notes_on_the_results": {"notes": ["Through its 6 Se, Tl shares edges with 4 Tl, 2 Np and 4 Sb, and corners with 6 Sb. Through its 6 Se, Np shares edges with 6 Tl and 6 Sb. Through its 6 Se, Sb shares edges with 4 Tl, 2 Np and 4 Sb, and corners with 6 Tl.", "The formation energy is relative to hcp Tl, α-Np, rhombohedral Sb and trigonal Se.", "Its gap is called direct or indirect in the zone of the magnetic cell, which is twice as large as the crystal's primitive cell and folds its bands. r²SCAN puts the filled 5f levels of neptunium too high and the empty ones too low, so the real gap may be much wider than r²SCAN's."]}, "run_times": {"relaxation_and_ground_state": ["The learned potential PET-OMat, first guess at the structure, which DFT may not use (15 atoms): 9 s on 4 vCPUs (Intel Xeon).", "r²SCAN+rVV10 single point, 2 runs (15 atoms, spin-polarised): 1.7 min (50 k-points, light settings) and 3.3 min (25 k-points) on 4 vCPUs (Intel Xeon).", "r²SCAN+rVV10 single point, 5 runs (spin-polarised): from 38 s (15 atoms, 4×4×4 k-mesh, light settings) to 91 s (30 atoms, 32 k-points, light settings) on 16 vCPUs, summing to 4.4 min.", "r²SCAN+rVV10 relaxation, 4 runs (spin-polarised): from 2.1 min (15 atoms, 128 k-points, 2 steps) to 6.9 min (15 atoms, 50 k-points, 8 steps) on 16 vCPUs (Intel Xeon), summing to 18 min.", "r²SCAN+rVV10 single point with band energies, 3 runs (30 atoms, spin-polarised): from 3.0 min (15 k-points, bands at 10 k-points) to 8.4 min (64 k-points, bands at 64 k-points) on 16 vCPUs (Intel Xeon), summing to 16 min.", "r²SCAN+rVV10+SOC single point with band energies (30 atoms, 15 k-points, bands at 10 k-points): 26 min on 16 vCPUs (Intel Xeon).", "Together these used 18 vCPU-hours."]}}